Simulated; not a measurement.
{"reaction": "BMe2(OPh) → BMe2 + OPh", "what": "Loss of OPh from dimethyl(phenoxy)borane as a radical, in the gas", "ligands": {"Me": "methyl", "OPh": "phenoxo"}, "about": "Each species is calculated as one uncharged molecule in vacuum, in its lowest form found, whatever its form in a real solid, liquid or vapour. Molecules are chosen to fill series, and some have never been made.", "series": ["Loss of OPh from MMe2(OPh) as a radical, in the gas", "Loss of X from BMe2X as a radical, in the gas"], "method": {"program": "The DFT code, in Gaussian basis sets, with all electrons and scalar relativity (X2C).", "structures": "Shapes, conformers and spins were searched with the learned potential OrbMol-v2. The lowest few of each spin were then relaxed in PBE0-D3(BJ), which also gave the harmonic vibrations. That used x2c-TZVPPall on C and H, and the energies' basis on other atoms.", "energies": "Single points on those structures, each with a search for lower electronic states, in x2c-TZVPPall (quadruple zeta from K on) with added diffuse functions, and with no counterpoise correction. Open shells are unrestricted, and so is a singlet where that lowers it. Each species has the spin that is lowest in ωB97M-V, which is the main method. ωB97M(2) is a double hybrid.", "CCSD(T)": "On restricted Hartree–Fock orbitals, in x2c-TZVPPall, plus MP2's change on going to x2c-QZVPPall with added diffuse functions. Hf to Hg instead have cc-pwCVTZ-PP and cc-pwCVQZ-PP, with core potentials. The valence is correlated, with any shells just under it, and the rest is frozen. It isn't extrapolated to a complete basis.", "thermal_terms": "An ideal gas at 1 bar, of rigid rotors with PBE0-D3(BJ)'s unscaled harmonic vibrations. The entropy of modes under about 100 cm⁻¹ is damped by Grimme's formula. Only one conformer counts, so entropies and free energies of floppy molecules are rough. All the methods share these terms, and the spin–orbit shift.", "charges_and_bond_orders": "Intrinsic charges and spin populations come from the DFT code's own form of intrinsic atomic orbitals, and bond orders are Wiberg–Mayer indices in similar orbitals.", "spin_orbit_coupling": "Only degenerate radicals' first-order lowering is counted, from their PBE0 orbitals, or for a free atom from the DFT code's built-in PBE atom."}, "check_against_measurements": "This reaction counts as unchecked, as the check had too few cases like it. On 36 measured main-group bond enthalpies (nearly all to H, halogens or alkyls, and none of them to Ga or In), ωB97M-V is off by a mean of 10 kJ/mol (3.1%), and passes the marks that were set beforehand.", "check_of_the_search": "Of 139 random reactions that were searched again, with 2.5 times the effort and other random starts, 0 of 263 species and 2 of 32 saddles came out over 4 kJ/mol lower. The largest fall in a barrier was 41 kJ/mol (13%). The reaction enthalpies moved by a mean of 0.1 kJ/mol (0.04%). That leaves out 1 whose repeat hadn't ended.", "products_less_reactants": {"enthalpy_at_298_K_kJ_per_mol": {"ωB97M-V": 499.2, "PBE0-D3(BJ)": 475.5, "r²SCAN-D4": 460.1, "ωB97M(2)": 500.9, "CCSD(T)": 496.1}, "agreement": "The 5 values agree on its sign. They span 41 kJ/mol, or 8% of ωB97M-V's.", "its_parts_kJ_per_mol": {"ωB97M-V electronic energy": 516.8, "spin–orbit shift": 0.0, "PBE0-D3(BJ) zero-point energy": -20.0, "heating to 298 K": 2.4}, "PBE0-D3(BJ)_entropy_at_298_K_J_per_mol_K": 181, "ωB97M-V_Gibbs_energy_at_1_bar_kJ_per_mol": {"298 K": 445, "500 K": 406, "700 K": 366}, "D3(BJ)_dispersion's_part_of_PBE0's_value_kJ_per_mol": 11.1}, "the_broken_bond_in_PBE0-D3(BJ)": {"ligand": "OPh", "distances_Å": {"B–O": 1.371}, "bond_order": 1.15, "relaxed_force_constant_N_per_m": 573, "ligand's_intrinsic_charge_e": -0.2, "ligand's_Bader_charge_e": -0.79, "electronic_energy_to_part_the_unrelaxed_fragments_kJ_per_mol": 528, "their_relaxation_afterwards_kJ_per_mol": {"the rest": -4, "the ligand": -31}}, "ceilings_on_the_rate": {"method": "A rough ceiling, as no path was searched: the equilibrium constant, times the rate at which the two products would rejoin if every collision of hard spheres 5 Å across did so, and at most kT/h. A barrier to rejoining, a change of spin or the need to line up makes the real rate lower, perhaps by powers of ten. It's the forward rate alone, in the high-pressure limit, so a small molecule at a reactor's pressure can be far slower, and a surface far faster. The rates aren't checked against measurements, and an error of 10 kJ/mol changes one 8-fold at 300 °C. The methods share their entropies, whose error can be tenfold too, and isn't in the spread.", "200 °C": {"log10_of_the_rate_per_s": {"ωB97M-V": -35.5, "PBE0-D3(BJ)": -32.9, "r²SCAN-D4": -31.2, "ωB97M(2)": -35.7, "CCSD(T)": -35.2}, "spread_across_methods_in_powers_of_ten": 4.5, "in_ωB97M-V": {"set_by": "the products' parting", "ΔH_kJ_per_mol": 499, "log10_of_the_prefactor_of_exp(−ΔH/RT)_per_s": 19.5}}, "300 °C": {"log10_of_the_rate_per_s": {"ωB97M-V": -25.9, "PBE0-D3(BJ)": -23.7, "r²SCAN-D4": -22.3, "ωB97M(2)": -26.0, "CCSD(T)": -25.6}, "spread_across_methods_in_powers_of_ten": 3.7, "in_ωB97M-V": {"set_by": "the products' parting", "ΔH_kJ_per_mol": 498, "log10_of_the_prefactor_of_exp(−ΔH/RT)_per_s": 19.5}}, "400 °C": {"log10_of_the_rate_per_s": {"ωB97M-V": -19.1, "PBE0-D3(BJ)": -17.2, "r²SCAN-D4": -16.0, "ωB97M(2)": -19.2, "CCSD(T)": -18.8}, "spread_across_methods_in_powers_of_ten": 3.2, "in_ωB97M-V": {"set_by": "the products' parting", "ΔH_kJ_per_mol": 497, "log10_of_the_prefactor_of_exp(−ΔH/RT)_per_s": 19.5}}}, "species": [{"species": "BMe2(OPh)", "name": "dimethyl(phenoxy)borane", "formula": "C8H11BO", "spin": "singlet", "starts_relaxed": {"by the learned potential": 32, "by DFT, until clearly higher": 1}, "in_PBE0-D3(BJ)": {"bonds_to_the_centre": [{"ligand": "Me", "count": 2, "distances_Å": {"B–C": 1.566}, "bond_order": 1.01, "relaxed_force_constant_N_per_m": 377, "ligand's_intrinsic_charge_e": -0.14}, {"ligand": "OPh", "count": 1, "distances_Å": {"B–O": 1.371}, "bond_order": 1.15, "relaxed_force_constant_N_per_m": 573, "ligand's_intrinsic_charge_e": -0.2}], "angles_degrees": {"C–B–C": [123], "C–B–O": [116, 121]}, "centre's_charge_e": {"intrinsic": 0.49, "Bader": 2.12}, "dipole_moment_D": 0.94, "highest_filled_level_eV": -6.94, "orbital_gap_eV": 6.52, "zero_point_energy_kJ_per_mol": 454.5, "entropy_at_298_K_J_per_mol_K": 420, "strongest_harmonic_infrared_bands_[cm⁻¹,km/mol]": [[1181, 74], [1314, 81], [1347, 240], [1363, 519], [1538, 103]], "atoms_Å": "B 0.000 0.000 0.000; C 0.250 0.634 1.410; H -0.180 -0.015 2.181; H -0.187 1.627 1.521; H 1.319 0.687 1.635; C 0.701 -1.321 -0.477; H 1.621 -1.061 -1.014; H 0.098 -1.910 -1.170; H 1.001 -1.951 0.362; C -2.429 -0.328 -2.305; C -2.783 -0.694 -3.594; C -1.921 -0.456 -4.654; C -0.699 0.156 -4.418; C -0.337 0.527 -3.132; C -1.202 0.277 -2.078; O -0.877 0.674 -0.811; H -3.094 -0.503 -1.468; H -3.741 -1.169 -3.770; H -2.201 -0.744 -5.660; H -0.021 0.350 -5.240; H 0.611 1.012 -2.936"}}, {"species": "BMe2", "name": "dimethylboron", "formula": "C2H6B", "spin": "doublet", "⟨S²⟩_in_ωB97M-V": 0.751, "starts_relaxed": {"by the learned potential": 16, "by DFT, until clearly higher": 1}, "in_PBE0-D3(BJ)": {"bonds_to_the_centre": [{"ligand": "Me", "count": 2, "distances_Å": {"B–C": 1.544}, "bond_order": 1.09, "relaxed_force_constant_N_per_m": 382, "ligand's_intrinsic_charge_e": -0.12}], "angles_degrees": {"C–B–C": [129]}, "centre's_charge_e": {"intrinsic": 0.25, "Bader": 1.37}, "centre's_intrinsic_spin_population": 0.91, "dipole_moment_D": 1.06, "highest_filled_level_eV": -4.94, "orbital_gap_eV": 4.09, "zero_point_energy_kJ_per_mol": 193.3, "entropy_at_298_K_J_per_mol_K": 291, "strongest_harmonic_infrared_bands_[cm⁻¹,km/mol]": [[1009, 20], [1174, 29], [1328, 125], [1450, 16], [3056, 39]], "atoms_Å": "B 0.000 0.000 0.000; C -0.591 -1.391 -0.316; H -1.678 -1.278 -0.183; H -0.285 -2.186 0.365; H -0.435 -1.714 -1.353; C 0.295 1.178 -0.953; H -0.325 1.179 -1.859; H 1.333 1.023 -1.287; H 0.269 2.165 -0.491"}}, {"species": "OPh", "name": "phenoxyl radical", "formula": "C6H5O", "smiles": "[O]c1ccccc1", "spin": "doublet", "⟨S²⟩_in_ωB97M-V": 0.799}], "run_times": ["search over shapes, conformers and spins, with the learned potential OrbMol-v2, 3 runs (9 to 21 atoms): 22 to 128 s each on 4 vCPUs (AMD EPYC).", "PBE0-D3(BJ) relaxations and vibrations, in the DFT code (21 atoms): 131 s on 8 vCPUs (AMD EPYC).", "single points in four functionals, with PBE0's charges and bond orders, in the DFT code (21 atoms): 83 s on 8 vCPUs (AMD EPYC).", "PBE0-D3(BJ) relaxations and vibrations, in the DFT code, 2 runs (9 to 12 atoms): 55 to 124 s each on 4 vCPUs (AMD EPYC).", "single points in four functionals, with PBE0's charges and bond orders, in the DFT code, 2 runs (9 to 12 atoms): 56 to 112 s each on 4 vCPUs (AMD EPYC).", "CCSD(T) in a triple-zeta basis, and MP2 in a quadruple-zeta one, in the DFT code (21 atoms): 376 s on 32 vCPUs (AMD EPYC).", "CCSD(T) in a triple-zeta basis, and MP2 in a quadruple-zeta one, in the DFT code (9 atoms): 32 s on 8 vCPUs (AMD EPYC).", "CCSD(T) in a triple-zeta basis, and MP2 in a quadruple-zeta one, in the DFT code (12 atoms): 214 s on 16 vCPUs (AMD EPYC).", "PBE0-D3(BJ) single points of the two unrelaxed fragments, in the DFT code (12 atoms): 9 s on 4 vCPUs (AMD EPYC)."]}